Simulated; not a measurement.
{"conductor": "Al3Sc (L12)", "boundary": "Σ3 (112)[1-10] symmetric tilt boundary", "disorientation_deg": 60.0, "guest": "Ru in place of Al", "series": ["The resistance that guests add to the Σ3 (112)[1-10] symmetric tilt boundary of Al3Sc (L12)", "The resistance that Ru adds to conductors' grain boundaries"], "method": "Landauer transmission at zero bias between two semi-infinite perfect crystals, from plane-wave PAW DFT in our DFT code, in r²SCAN, PBEsol and LAK (the meta-GGA of Lebeda, Aschebrock and Kümmel), all on one structure. The junction's potential comes from a slab of 236 atoms, with about 15 Å or more of each crystal, k-points that span 38 Å or more, a Gaussian smearing of 0.1 eV and no search for lower electronic states. Each crystal's potential comes from a bulk run of its own. The plane waves fade out smoothly around 450 eV in r²SCAN, 360 eV in PBEsol and 570 eV in LAK. The conductance per area, G, is averaged over the electrons' energies at 300 K, with the atoms at rest, and is summed over 397 inequivalent k-points in r²SCAN, which the program refined. With G₁ and G₂ the perfect crystals' ballistic conductances, the specific resistance is 1/G − (1/G₁ + 1/G₂)/2, a formula that takes the arriving electrons' directions to be randomised. 1 fΩ m² is 10⁻¹⁵ Ω m². Those sizes and methods are of the cell with 1.22 guests per nm². The clean boundary has the same cutoffs, in its own repeat.", "structure_found_by": "The clean boundary is flat, ordered and at 0 K. 9,263 trials on interatomic potentials, ranked by the learned potential PET-MAD, proposed its forms, at the crystal's own composition. r²SCAN relaxed the best in a periodic bicrystal, whose boundaries are about 13 Å apart, and this is the lowest that ended soundly, or the simplest that ties with it. It was then set between two perfect crystals at r²SCAN's lattice, which were held at the offset of that bicrystal's grains, and r²SCAN relaxed the 19 Å between them again, in a slab with about 7 Å or more of each. At 0.61 guests per nm², a learned potential proposed the guest's sites, r²SCAN relaxed 7 of them, and the lowest sound one was taken. Each denser cell starts from that site in a smaller repeat, with no new search, so it needn't be the lowest form at its coverage, and whether it would form wasn't calculated. Every cell was relaxed as a bicrystal with guests at one of its two boundaries, whose grains could part and slide, and then between perfect crystals as the clean one was. The guests are an ordered array, and not a random one. The dilute guest had no moment over 0.1 μB, so no cell has spin.", "tests": "On 15 ordered grain boundaries in 11 conductors, 25 Å of each crystal in the slab changed the resistance by at most 0.5%. Relaxing a region about 10 Å thicker around each of those boundaries changed its resistance by at most 2%. As a second code, SIESTA with TBtrans repeated 200 of our smaller ordered boundaries in PBEsol, on the same structures and by the same formula. Of those, 95 had a guest, and 183 were drawn at random. It gave no result on 2 more. Our DFT code's whole resistance differed from SIESTA's by a median 1.3%, and by at most 20%. In seven null tests, in which the guest was the host's own atom in a shaken supercell, the resistance came within 1.5% of the clean boundary's, and our margin for a real change is twice that. Without the refined run, what the guests add in the main method moved by a median 0.2% of the clean boundary's resistance, and by at most 3%, in 51 cells of 19 cases. A null test at copper's coherent twin was then 3.6% off, so without that run the margin is 7% at a boundary that reflects under a tenth.", "lab_check": "We found no usable measurement of what a known amount of an impurity adds to a boundary's resistance. On elemental metals' clean boundaries this method missed its lab check, as in earlier studies, since real polycrystals resisted up to several times as much.", "the_dilute_site": {"about": "In r²SCAN, PBEsol and RPBE, on r²SCAN's structures, scaled to each method's lattice, at a fixed length and at 0 K. A negative energy favours the boundary over the guest's lowest such site in the bulk. In 20 tests, twice the area moved such an energy by about 0.04 eV on average (3 to 6% of the mean size), and by 0.2 eV at most. The lab check above isn't of these energies.", "sort": "in place of Al", "distance_from_the_boundary's_plane_A": 1.89, "segregation_energy_eV": {"r²SCAN": -0.21, "PBEsol": -0.21, "RPBE": -0.14}}, "by_coverage": [{"guests_per_nm2": 0.61, "guests'_spacing_along_their_rows_and_between_those_A": [13.6, 12.1], "doubts": ["Some of these results are doubtful; see the notes after them."], "results": {"r²SCAN": {"specific_resistance_fOhm_m2": 1.99, "conductance_per_fOhm_m2": 0.2656, "perfect_crystal's_ballistic_conductance_per_fOhm_m2": 0.563, "percent_of_channels_reflected": 52.8, "program's_estimate_of_the_k_sum's_error_in_the_conductance_percent": 0.7}, "PBEsol": {"specific_resistance_fOhm_m2": 1.95, "conductance_per_fOhm_m2": 0.2688, "perfect_crystal's_ballistic_conductance_per_fOhm_m2": 0.565, "percent_of_channels_reflected": 52.4, "program's_estimate_of_the_k_sum's_error_in_the_conductance_percent": 0.6}, "LAK": {"specific_resistance_fOhm_m2": 2.01, "conductance_per_fOhm_m2": 0.2641, "perfect_crystal's_ballistic_conductance_per_fOhm_m2": 0.562, "percent_of_channels_reflected": 53.0, "program's_estimate_of_the_k_sum's_error_in_the_conductance_percent": 0.7}}, "clean_boundary's_specific_resistance_fOhm_m2": {"r²SCAN": 1.78, "PBEsol": 1.74, "LAK": 1.77}, "added_resistance_fOhm_m2": {"r²SCAN": 0.21, "PBEsol": 0.21, "LAK": 0.23}, "added_as_percent_of_the_clean": {"r²SCAN": 12, "PBEsol": 12, "LAK": 13}, "agreement": "All 3 methods with a value have it raise the resistance, by 12% to 13%.", "in_r²SCAN": {"guest's_neighbours_within_1.25_times_its_shortest_bonds_A": {"Al": [2.56, 2.56, 2.68, 2.68, 2.71, 2.71, 2.79, 2.79], "Sc": [2.73, 2.97, 2.97]}, "widening_over_the_clean_boundary_A": 0.0, "grains'_slide_from_the_start_A": 0.05, "largest_change_in_a_distance_under_3.5_A_from_the_start_A": 0.03, "guest's_Bader_charge_e": -3.29}, "notes_on_the_results": {"doubts": ["In r²SCAN and PBEsol and LAK this cell or the clean one lacks the second, refined self-consistent run, so their difference is less sure.", "In the transmission's longer slab r²SCAN leaves a force of 0.10 eV/Å on a relaxed atom."]}}, {"guests_per_nm2": 1.22, "guests'_spacing_along_their_rows_and_between_those_A": [7.1, 11.6], "doubts": ["Some of these results are doubtful; see the notes after them."], "results": {"r²SCAN": {"specific_resistance_fOhm_m2": 2.21, "conductance_per_fOhm_m2": 0.2504, "perfect_crystal's_ballistic_conductance_per_fOhm_m2": 0.562, "percent_of_channels_reflected": 55.4, "program's_estimate_of_the_k_sum's_error_in_the_conductance_percent": 0.8}, "PBEsol": {"specific_resistance_fOhm_m2": 2.19, "conductance_per_fOhm_m2": 0.2524, "perfect_crystal's_ballistic_conductance_per_fOhm_m2": 0.564, "percent_of_channels_reflected": 55.3, "program's_estimate_of_the_k_sum's_error_in_the_conductance_percent": 0.8}, "LAK": {"specific_resistance_fOhm_m2": 2.23, "conductance_per_fOhm_m2": 0.2492, "perfect_crystal's_ballistic_conductance_per_fOhm_m2": 0.561, "percent_of_channels_reflected": 55.6, "program's_estimate_of_the_k_sum's_error_in_the_conductance_percent": 0.8}}, "clean_boundary's_specific_resistance_fOhm_m2": {"r²SCAN": 1.78, "PBEsol": 1.74, "LAK": 1.77}, "added_resistance_fOhm_m2": {"r²SCAN": 0.44, "PBEsol": 0.45, "LAK": 0.46}, "added_as_percent_of_the_clean": {"r²SCAN": 24, "PBEsol": 26, "LAK": 26}, "agreement": "All 3 methods with a value have it raise the resistance, by 24% to 26%.", "in_r²SCAN": {"guest's_neighbours_within_1.25_times_its_shortest_bonds_A": {"Al": [2.56, 2.56, 2.7, 2.7, 2.72, 2.72, 2.83, 2.83], "Sc": [2.74, 2.94, 2.94]}, "widening_over_the_clean_boundary_A": 0.0, "grains'_slide_from_the_start_A": 0.15, "largest_change_in_a_distance_under_3.5_A_from_the_start_A": 0.12, "guest's_Bader_charge_e": -3.16}, "notes_on_the_results": {"doubts": ["In r²SCAN and PBEsol and LAK this cell or the clean one lacks the second, refined self-consistent run, so their difference is less sure.", "In the transmission's longer slab r²SCAN leaves a force of 0.10 eV/Å on a relaxed atom."]}}], "the_boundary": {"about": "In r²SCAN, for the clean boundary in the periodic bicrystal. A bond joins unlike atoms within 3.61 Å. An atom is disturbed if its neighbours lie, as a root mean square, over a tenth of the shortest bond from their places in either grain.", "lattice_constants_A": [4.087, 4.087, 4.087], "energy_J_m2": 0.94, "excess_volume_A3_per_A2": 0.29, "repeat's_area_A2": 81.8, "the_boundary's_plane_is": "no mirror or glide plane", "disturbed_atoms_per_nm2": 31.8, "net_bonds_missing_per_nm2": 4.9, "shortest_distances_A": {"bicrystal": {"Al–Al": 2.67, "Al–Sc": 2.76, "Sc–Sc": 3.05}, "bulk": {"Al–Al": 2.89, "Al–Sc": 2.89, "Sc–Sc": 4.09}}}, "structure_at_1.22_guests_per_nm2": {"guest's_place_among_the_atoms_between_counted_from_0": 38, "repeat_in_the_plane_A": [[11.5587, 0.0, 0.0], [0.0, 7.0782, 0.0]], "lower_crystal": {"fills_the_heights_below_A": 3.115, "vectors_A": [[5.7793, 0.0, 0.0], [0.0, 7.0782, 0.0], [-2.8897, 2.3594, 1.6684]], "atoms_A": [["Sc", 8.669, -0.109, 4.367], ["Al", 7.224, -0.109, 6.869], ["Al", 10.114, -0.109, 6.869], ["Al", 8.669, 2.25, 6.035]]}, "atoms_between_A": [["Al", 1.451, 2.256, 3.531], ["Al", 4.329, 2.255, 3.53], ["Al", 7.23, 2.255, 3.53], ["Al", 10.108, 2.256, 3.531], ["Al", 0.0, 6.957, 4.379], ["Al", 5.779, 6.96, 4.371], ["Sc", 8.669, 6.968, 4.365], ["Sc", 2.89, 6.968, 4.365], ["Al", 10.118, 4.614, 5.218], ["Al", 1.441, 4.614, 5.218], ["Al", 4.334, 4.608, 5.217], ["Al", 7.225, 4.608, 5.217], ["Al", 8.664, 2.253, 6.032], ["Al", 2.895, 2.253, 6.032], ["Sc", 5.779, 2.237, 6.025], ["Sc", 0.0, 2.249, 6.021], ["Al", 10.124, 6.946, 6.872], ["Al", 1.435, 6.946, 6.872], ["Al", 4.319, 6.961, 6.88], ["Al", 7.24, 6.961, 6.88], ["Al", 5.779, 4.585, 7.721], ["Al", 0.0, 4.601, 7.751], ["Sc", 2.893, 4.603, 7.773], ["Sc", 8.666, 4.603, 7.773], ["Al", 10.112, 2.23, 8.472], ["Al", 1.447, 2.23, 8.472], ["Al", 7.152, 2.257, 8.576], ["Al", 4.407, 2.257, 8.576], ["Sc", 5.779, 6.905, 9.33], ["Al", 8.665, 6.937, 9.37], ["Al", 2.894, 6.937, 9.37], ["Sc", 0.0, 6.97, 9.407], ["Al", 1.524, 4.708, 10.409], ["Al", 10.035, 4.708, 10.409], ["Al", 7.122, 4.525, 10.52], ["Al", 4.437, 4.525, 10.52], ["Sc", 8.71, 2.261, 10.834], ["Sc", 2.849, 2.261, 10.834], ["Ru", 5.78, 2.066, 10.917], ["Al", 0.0, 2.373, 10.937], ["Al", 4.368, 7.054, 11.87], ["Al", 7.191, 7.053, 11.87], ["Al", 1.562, -0.008, 11.921], ["Al", 9.997, -0.008, 11.921], ["Sc", 0.0, 4.913, 12.953], ["Al", 7.109, 2.624, 13.03], ["Al", 4.451, 2.624, 13.03], ["Al", 10.058, 2.466, 13.2], ["Al", 1.501, 2.466, 13.2], ["Sc", 8.6, 4.988, 13.664], ["Sc", 2.959, 4.988, 13.664], ["Al", 5.78, 5.135, 13.69], ["Al", 10.169, 0.176, 14.636], ["Al", 1.39, 0.176, 14.636], ["Al", 4.366, 0.302, 14.664], ["Al", 7.193, 0.302, 14.664], ["Al", 2.914, 2.637, 15.509], ["Al", 8.646, 2.637, 15.509], ["Sc", 5.78, 2.687, 15.554], ["Sc", 0.0, 2.596, 15.556], ["Al", 10.134, 4.992, 16.209], ["Al", 1.425, 4.992, 16.209], ["Al", 4.336, 5.033, 16.27], ["Al", 7.223, 5.033, 16.27], ["Al", 0.0, 0.23, 17.139], ["Al", 5.78, 0.264, 17.146], ["Sc", 2.887, 0.259, 17.161], ["Sc", 8.672, 0.259, 17.161], ["Al", 10.108, 2.617, 17.989], ["Al", 1.451, 2.617, 17.989], ["Al", 4.334, 2.622, 17.999], ["Al", 7.225, 2.622, 18.0], ["Sc", 0.0, 4.974, 18.783], ["Al", 2.887, 4.98, 18.801], ["Al", 8.672, 4.98, 18.801], ["Sc", 5.779, 4.987, 18.802], ["Al", 4.335, 0.256, 19.658], ["Al", 1.445, 0.25, 19.656], ["Al", 10.114, 0.25, 19.656], ["Al", 7.224, 0.256, 19.658], ["Al", 5.779, 2.625, 20.498], ["Al", 0.0, 2.622, 20.491], ["Sc", 8.67, 2.62, 20.483], ["Sc", 2.889, 2.62, 20.483], ["Al", 7.23, 4.985, 21.321], ["Al", 4.329, 4.985, 21.321], ["Al", 1.448, 4.983, 21.318], ["Al", 10.111, 4.983, 21.318], ["Al", 8.669, 0.263, 22.159], ["Al", 2.89, 0.263, 22.159], ["Sc", 0.0, 0.262, 22.154], ["Sc", 5.779, 0.263, 22.156]], "upper_crystal": {"fills_the_heights_above_A": 22.581, "vectors_A": [[-5.7793, 0.0, 0.0], [0.0, -7.0782, 0.0], [2.8897, -2.3594, 1.6684]], "atoms_A": [["Sc", 5.779, 4.989, 18.827], ["Al", 7.224, 4.989, 21.329], ["Al", 4.335, 4.989, 21.329], ["Al", 5.779, 2.629, 20.495]]}}, "run_times": ["r²SCAN relaxation between two leads, in our DFT code (156 atoms): 12 s on one H200.", "r²SCAN relaxation of a bicrystal and its third vector, in our DFT code, 4 runs (120 to 240 atoms): 41 to 144 s each on 32 vCPUs (AMD EPYC, AMD EPYC 9755, Intel Xeon).", "r²SCAN relaxation between two leads, in our DFT code, 2 runs (156 to 312 atoms): 134 to 387 s each on 32 vCPUs (AMD EPYC, AMD EPYC 9755).", "r²SCAN transmission in our DFT code, 2 runs (236 to 472 atoms): 149 to 1,078 s each on one H100.", "PBEsol transmission in our DFT code, 2 runs (236 to 472 atoms): 117 to 375 s each on one H100.", "LAK transmission in our DFT code (472 atoms): 1,942 s on one H100.", "LAK transmission in our DFT code, 2 runs (236 atoms): 2,764 to 10,745 s each on 32 vCPUs (AMD EPYC).", "r²SCAN transmission in our DFT code (236 atoms): 3,347 s on 32 vCPUs (AMD EPYC 9755).", "PBEsol transmission in our DFT code (236 atoms): 3,271 s on 32 vCPUs (Intel Xeon)."]}